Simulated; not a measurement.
{"formula": "CaSeO3", "space_group": "P2_1/c", "property": "electronic permittivity and Born charges", "method": {"name": "HSE06 perturbation theory, with the ions held, on the structure from r²SCAN", "program": "dft", "known_error": "In our tests of HSE06 on 19 crystals without moments, the electronic permittivity was typically 2% from the measured one, and at worst 35% too low."}, "notes": ["The indices and the reflectance, at normal incidence, hold well below the gap and above the vibrations, and the polarisability is by Clausius and Mossotti's relation. A single permittivity is a mean over directions, and the single index and the reflectance follow from the mean electronic permittivity. The principal indices are listed lowest first, and the birefringence is their spread.", "Tensors have x along a and y in the plane of a and b, and a Born tensor is that of the atom at its site's listed position, with a row for each direction of the field. An element's sites are numbered in the structure's order.", "The structure's stability wasn't tested in HSE06.", "The remaining notes are on the crystal's structure and ground state.", "The gap in r²SCAN is typically 20 to 30% too narrow, by our tests."], "caution": "The crystal's structure or ground state is in some doubt; see the notes after the results.", "structure": {"cell": {"a": 6.399, "b": 6.795, "c": 8.186, "beta": 127.24}, "sites": [["Ca", "4e", 0.1501, 0.1283, 0.3755], ["Se", "4e", 0.3549, 0.6625, 0.5978], ["O", "4e", 0.086, 0.6853, 0.981], ["O", "4e", 0.2109, 0.028, 0.9309], ["O", "4e", 0.397, 0.5841, 0.813]], "relaxed_in": "r²SCAN", "starting_structure": "a calculated one from the Materials Project"}, "values": {"electronic_permittivity": 3.13, "refractive_index": 1.77, "principal_refractive_indices": [1.701, 1.783, 1.824], "birefringence": 0.122, "reflectance_below_the_gap": 0.077, "electronic_polarisability_Å3_per_formula_unit": 7.03, "electronic_permittivity_tensor": [[2.91, 0, -0.07], [0, 3.18, 0], [-0.07, 0, 3.31]], "born_charges_e": [{"site": "Ca", "mean": 2.57, "tensor": [[2.42, -0.19, 0.04], [-0.14, 2.67, 0.07], [0.05, 0.27, 2.62]]}, {"site": "Se", "mean": 2.62, "tensor": [[2.01, -0.33, -0.33], [-0.33, 2.72, -0.16], [-0.31, -0.21, 3.14]]}, {"site": "O1", "mean": -1.73, "tensor": [[-1.78, -0.35, -0.18], [-0.74, -1.9, -0.55], [-0.34, -0.33, -1.51]]}, {"site": "O2", "mean": -1.69, "tensor": [[-1.16, -0.32, 0.14], [0.1, -2.14, 0.68], [-0.24, 0.68, -1.78]]}, {"site": "O3", "mean": -1.77, "tensor": [[-1.49, -0.21, 0.34], [-0.31, -1.34, 0.28], [0.83, 0.61, -2.47]]}]}, "ground_state": {"method": "r²SCAN", "program": "dft", "energy_above_hull_meV_per_atom": 0, "magnetic_order": "none"}, "notes_on_the_results": {"notes": ["The remaining notes are on the crystal's structure and ground state.", "Learned potentials relaxed some other structures of this formula and put them higher, and DFT didn't calculate them, so one may still be lower."]}, "run_times": {"this_property": ["HSE06 single point (20 atoms, 12 k-points): 24 s on 16 vCPUs (AMD EPYC).", "HSE06 DFPT permittivity and Born charges with their ground state (20 atoms, 12 k-points): 4.2 min on 16 vCPUs (AMD EPYC).", "Together these used 74 vCPU-minutes."]}}